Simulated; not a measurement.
{"formula": "La6CAs2", "space_group": "P2_1/c", "property": "electric field gradients and quadrupole couplings", "method": {"name": "r²SCAN+rVV10", "program": "dft", "known_error": "In our tests on 74 crystals, none a known magnet or with a U, 83 quadrupole couplings lay typically 10% from the measured ones, but small ones can be far off, and in four salts with nearly degenerate d orbitals Fe's Mössbauer splittings were mostly 1.6 to 3 times too large."}, "notes": ["The gradients are for atoms at rest. Vzz is the tensor's principal value of largest size. A coupling is the size of eQVzz/h, for the isotope's tabulated quadrupole moment Q (Stone, IAEA, INDC(NDS)-0833, 2021). A site's number counts its element's sites in the structure's order.", "At La1, La2, La3 and C, a coarser mesh of k-points may change the gradient by up to a quarter, or by 0.04 × 10²¹ V/m² where it is small.", "The gradients are those of the magnetic state, whose order, uneven filling of the orbitals or slight distortion can give a site a gradient or an asymmetry that the structure's symmetry forbids. Where it makes a site's atoms differ, the largest is given. An NQR line leaves out the hyperfine field of that order, which would split it.", "The remaining notes are on the crystal's structure and ground state.", "r²SCAN+rVV10 can give a metal moments that are too large, or that the real one lacks, and can choose the wrong order."], "caution": "Some of these results are doubtful; see the notes after them.", "values": {"sites": {"La1": {"Vzz_1e21_V_per_m2": 9.58, "asymmetry": 0.67, "isotope": "139La", "quadrupole_coupling_size_MHz": 47.7, "highest_NQR_line_MHz": 9.74}, "La2": {"Vzz_1e21_V_per_m2": -19.9, "asymmetry": 0.95, "isotope": "139La", "quadrupole_coupling_size_MHz": 99.0, "highest_NQR_line_MHz": 19.2}, "La3": {"Vzz_1e21_V_per_m2": 8.83, "asymmetry": 0.75, "isotope": "139La", "quadrupole_coupling_size_MHz": 44.0, "highest_NQR_line_MHz": 8.87}, "C": {"Vzz_1e21_V_per_m2": 0.45, "asymmetry": 0.17}, "As": {"Vzz_1e21_V_per_m2": -3.93, "asymmetry": 0.43, "Vzz_axis": "at 44° to its shortest bond (to La)", "isotope": "75As", "quadrupole_coupling_size_MHz": 29.6, "highest_NQR_line_MHz": 15.2}}}, "structure": {"cell": {"a": 6.553, "b": 7.964, "c": 11.716, "beta": 121.99}, "sites": [["La", "4e", 0.1241, 0.0285, 0.2492], ["La", "4e", 0.1881, 0.6999, 0.0496], ["La", "4e", 0.3808, 0.1683, 0.0454], ["C", "2a", 0, 0, 0], ["As", "4e", 0.3258, 0.1157, 0.7484]], "relaxed_in": "r²SCAN+rVV10", "starting_structure": "a calculated one from the Alexandria database"}, "ground_state": {"method": "r²SCAN+rVV10", "program": "dft", "energy_above_hull_meV_per_atom": 29, "magnetic_order": "ferromagnetic", "kind_of_order_is_decided_in_this_method": false}, "notes_on_the_results": {"notes": ["By Löwdin's projections, As's p orbital along the axis of Vzz holds 1.31 electrons, and the two across it 1.28 each on average. These counts move charge from anions to cations, so they compare only between sites with like neighbours, and to about 0.03 electron. In our tests an imbalance of under 0.2 electron followed the gradient poorly.", "Where the asymmetry is near 1, Vzz's sign and axis say little.", "The remaining notes are on the crystal's structure and ground state.", "The magnetic order is undecided, since a rougher run with opposed spins, which are slight within the atomic spheres, ended near or below parallel spins and wasn't followed up."]}, "run_times": {"this_property": ["r²SCAN+rVV10 single point with electric field gradients, with its SCF unconverged (18 atoms, 384 k-points, spin-polarised): 11 min on 16 vCPUs (Intel Xeon).", "r²SCAN+rVV10 single point with electric field gradients (18 atoms, 384 k-points, spin-polarised): 23 min on 32 vCPUs (Intel Xeon).", "r²SCAN+rVV10 single point with electric field gradients (18 atoms, 180 k-points, spin-polarised): 38 min on 16 vCPUs (Intel Xeon).", "r²SCAN+rVV10 single point (18 atoms, 180 k-points, spin-polarised): 34 min on 16 vCPUs (AMD EPYC).", "Together these used 34 vCPU-hours."]}}